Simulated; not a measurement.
{"material": "perovskite SrZrO₃ with 4 Sn for Zr in 8 formula units, with its cations in a quasi-random order, stress-free", "wanted": "its permittivity, soft modes and gap, as a capacitor's dielectric", "series": ["perovskite SrMO₃ with 4 Sn for M in 8 formula units, with its cations in a quasi-random order, stress-free: M changes", "perovskite SrZrO₃ with 4 M for Zr in 8 formula units, with its cations in a quasi-random order, stress-free: M changes", "perovskite SrZrO₃ with n times 1 Sn for Zr, with its cations in a quasi-random order, stress-free: the share changes", "perovskite AZrO₃ with 4 Sn for Zr in 8 formula units, with its cations in a quasi-random order, stress-free: A changes"], "method": "Plane-wave PAW DFT in VASP 6.6.1 (a patched build, r10), at 0 K and without spin, in a neutral periodic cell, Sr₈Zr₄Sn₄O₂₄. It has a cutoff of 600 eV, mostly the GW potentials, a correction for Pulay stress, and 8 k-points, moved a quarter of a step off Γ. Its cations' order is the one in that cell whose pair correlations are nearest to a random alloy's. The learned potential PET-MAD searched for distortions from 34 shaken starts, and PBEsol relaxed its lowest minimum. As the cell repeats, its added Sn atoms form an endless network of sites under 4 Å apart. Each functional relaxed the atoms and the lattice itself, and went on downhill wherever a vibration at Γ was unstable, alone or with a strain, whose stiffness was taken from the learned potential. So only distortions with this cell's period were tried. Force constants are by central differences: along all 117 directions in PBEsol, and along the soft and polar ones (19 in r²SCAN+rVV10 and 21 in the LDA) in the others, with PBEsol's between the rest. Optical permittivities and Born charges are by perturbation theory, which VASP doesn't have for meta-GGAs. So each permittivity that is labelled r²SCAN+rVV10 has that functional's structure and forces, but PBEsol's optical part and Born charges on that structure. For fields of 1 MV/cm, the atoms are relaxed at fixed strain under the field's forces on their zero-field Born charges, with the symmetry that the field leaves. Gaps are on a finer mesh through Γ. A hybrid's is for the r²SCAN+rVV10 structure, as PBEsol's gap there plus the hybrid's change from it on a coarse mesh. The dielectric-dependent hybrid is PBE0 with its share of exact exchange set to 1 over PBEsol's mean optical permittivity there.", "definitions": "Permittivities are relative and at fixed strain, for one domain with classical ions at 0 K, and have no part from moving walls, hopping defects or carriers. a, b and c are the conventional axes of the ideal perovskite structure, as this cell deforms them. Where it shears them, values along a, b and c are along the three perpendicular directions that lie nearest to them. A mean is a third of the trace. A numerical range is for every force constant being 0.1 eV/Å² stiffer or softer, and a permittivity is given as over a value where a direction that carries a dipole is too flat to resolve. The permittivity between two fields is the change in electric displacement over the change in field, each applied to the relaxed cell. An axis's soft mode is the lowest transverse vibration that gives at least a tenth of the ions' permittivity along it, or else the one that gives most. Where several give about a tenth, a slight change in the forces can change which that is. A negative frequency is an imaginary one. A polar distortion is one that allows a polarisation which the ions on their ideal sites wouldn't, and may be only a dopant's off-centring. Shifts are from the nearest ideal sites, less the anions' mean shift. Their polarisation has no part from the electrons, and includes that of the atoms that move around a dopant or vacancy, which isn't ferroelectricity. Space groups hold within 0.012 Å, and coordinations are Hoppe's effective ones. A cell's framework is the bonds of the cations on Zr's sites, up to 1.3 times each one's mean length. The cell counts as its phase while it keeps most of the ideal framework's bonds, gains few others, and keeps roughly its shape, so it may be tilted, distorted, or rebuilt around a dopant.", "known_errors": ["Against measurements, where the first method is judged by marks that were set beforehand. In these checks alone, a cell with any polar distortion counts as having a 1/ε of 0, since none of the measured crystals is ferroelectric.", "1/ε of zirconates, hafnates, scandates and like perovskites at room temperature, in r²SCAN+rVV10, PBEsol and the LDA: 22 values are off by a mean 10%, 13% and 11%, or with signs −2.5%, −8% and −2.3% (mark 20%). That passes.", "1/ε between undoped oxides or their axes, in r²SCAN+rVV10, PBEsol and the LDA: 20 changes are off by 23%, 24% and 26% of their mean size (mark 50%); the sign is right in 20, 20 and 20 of 20 (mark 80%). That passes. Scored again afterwards, with each polar cell's own permittivity: 20 changes are off by 24%, 26% and 26% of their mean size; the sign is right in 20, 19 and 20 of 20.", "1/ε with doping or alloying, in rutile, perovskites and MgO, where Al in rutile has only a sign, in r²SCAN+rVV10, PBEsol and the LDA: 7 changes are off by 132%, 122% and 136% of their mean size (mark 50%); the sign is right in 8, 5 and 7 of 10 (mark 80%). That misses. Scored again afterwards, with each polar cell's own permittivity: 7 changes are off by 62%, 72% and 63% of their mean size; the sign is right in 8, 6 and 7 of 10.", "The permittivity in a field has no check against measurements for such oxides.", "Undoped oxides' soft modes at room temperature, in r²SCAN+rVV10, PBEsol and the LDA: 11 values are off by a mean 17%, 27% and 15%, or with signs −14%, −27% and −9% (mark 15%). That misses.", "Undoped oxides' lattice constants at room temperature, in r²SCAN+rVV10, PBEsol and the LDA: 12 values are off by a mean 0.2%, 0.3% and 1.2%, or with signs −0.2%, −0.3% and −1.2% (mark 0.5%). That passes.", "Undoped oxides' optical permittivity, which for the first method is PBEsol's on its structure, in r²SCAN+rVV10, PBEsol and the LDA: 7 values are off by a mean 15%, 16% and 15%, or with signs 15%, 16% and 15% (mark 10%). That misses.", "Undoped oxides' gaps, mostly optical ones, in HSE06, the dielectric-dependent hybrid, r²SCAN+rVV10, PBEsol and the LDA: 18 values are off by a mean 8%, 6%, 29%, 42% and 40%, or with signs −2.6%, 3.0%, −29%, −42% and −40% (mark 10%); 11 changes are off by 38%, 20%, 38%, 48% and 43% of their mean size (mark 50%); the sign is right in 10, 11, 10, 9 and 10 of 11 (mark 80%). That passes.", "A ferroelectric cell's permittivity is that of one frozen domain. So a dopant or strain that makes it more polar can lower it here, and yet raise it at room temperature, by bringing the Curie point nearer. No such permittivity has a check against measurements.", "A finer k-mesh moved a soft mode's force constant by up to 0.1 eV/Å² in rutile, anatase and SrTiO₃, which is about 3% of a permittivity of 100, and 30% of one of 1,000. Equivalent axes can differ by as much. Four cases were repeated whole on finer meshes, which moved their gaps by under 1%.", "In the first 63 repeats in Quantum ESPRESSO, with other potentials, PBEsol's 1/ε differed by a median 3%. Soft crystals differed more: KTaO₃'s permittivity was about 330 here and 2,500 there, and BaO's 109 and 75.", "A doped cell is one arrangement, and not an average over them. So the arrangement, and the cell's shape, can decide the sign of a change, and of a trend with the share.", "The learned potential slightly favours polar forms. Of the first 135 cells that were searched again from another seed, two ended lower, by 1 and 4 meV per formula unit. "], "static_permittivity_along_a_b_c": {"r²SCAN+rVV10": [22.2, 21.8, 23.2], "PBEsol": [23.3, 22.9, 25.2]}, "mean_static_permittivity": {"r²SCAN+rVV10": 22.4, "PBEsol": 23.8}, "principal_static_permittivities": {"r²SCAN+rVV10": [20.3, 23.2, 23.6], "PBEsol": [21.8, 24.3, 25.2]}, "optical_permittivity_along_a_b_c": {"PBEsol on the r²SCAN+rVV10 structure": [4.47, 4.48, 4.45], "PBEsol": [4.49, 4.49, 4.46]}, "along c (the most polarisable axis in PBEsol)": {"static_permittivity's_numerical_range": {"r²SCAN+rVV10": [22.7, 23.7], "PBEsol": [24.5, 25.9]}, "permittivity_between_fields_of_±1_MV_per_cm": {"r²SCAN+rVV10": 23.0, "PBEsol": 25.1}, "polarisation_gained_in_each_field_uC_per_cm2": {"r²SCAN+rVV10": [1.94, 1.94], "PBEsol": [2.13, 2.13]}, "energy_stored_in_each_field_J_per_cm3": {"r²SCAN+rVV10": [0.96, 0.96], "PBEsol": [1.06, 1.06]}}, "its_share_of_the_ions'_permittivity": {"r²SCAN+rVV10": [0.17, 0.14, 0.19], "PBEsol": [0.12, 0.11, 0.13]}, "the_cell's_lowest_and_highest_optical_vibration_per_cm": {"PBEsol": [71, 773]}, "gap_eV": {"r²SCAN+rVV10": 4.01, "PBEsol": 3.26, "HSE06": 5.03, "dielectric-dependent hybrid": 5.53}, "dielectric-dependent_hybrid's_share_of_exact_exchange": 0.224, "space_group": {"r²SCAN+rVV10": "P-1", "PBEsol": "P-1", "LDA": "P-1"}, "a_b_c_A": {"r²SCAN+rVV10": [4.071, 4.073, 4.065], "PBEsol": [4.069, 4.07, 4.061]}, "angles_deg": {"r²SCAN+rVV10": [90.0, 90.0, 90.2], "PBEsol": [90.0, 90.0, 90.4]}, "volume_per_formula_unit_A3": {"r²SCAN+rVV10": 67.4, "PBEsol": 67.27}, "mean_polar_shift_of_Zr_along_a_b_c_A": {"r²SCAN+rVV10": [0.0, 0.0, 0.0], "PBEsol": [0.0, 0.0, 0.0]}, "mean_angle_at_the_anions_that_join_octahedra_deg": {"r²SCAN+rVV10": 157.4, "PBEsol": 156.2}, "what_explains_them_in_r²SCAN+rVV10": {"by_element": {"Sr": {"mean_bond_A": 2.683, "shortest_bond_A": 2.503, "coordination": 8.2, "largest_shift_A": 0.19, "mean_PBEsol_born_charge_along_a_b_c_e": [2.53, 2.54, 2.48]}, "Zr": {"mean_bond_A": 2.086, "shortest_bond_A": 2.076, "coordination": 6.0, "largest_shift_A": 0.0, "mean_PBEsol_born_charge_along_a_b_c_e": [5.73, 5.72, 5.73]}, "Sn": {"mean_bond_A": 2.064, "shortest_bond_A": 2.048, "coordination": 6.0, "largest_shift_A": 0.0, "mean_PBEsol_born_charge_along_a_b_c_e": [4.44, 4.44, 4.45]}, "O": {"largest_shift_A": 0.46, "mean_PBEsol_born_charge_along_a_b_c_e": [-2.54, -2.54, -2.52]}}, "framework's_bonds": {"ideal": 48, "lost": 0, "new": 0}, "valence_edge": {"over_the_mean_potential_at_the_oxygen_cores_eV": 121.65, "elements'_shares": {"O": 0.95}}, "conduction_edge": {"over_the_mean_potential_at_the_oxygen_cores_eV": 125.66, "elements'_shares": {"O": 0.43, "Sn": 0.37, "Zr": 0.14, "Sr": 0.06}}}, "changes": {"from": "perovskite SrZrO₃, stress-free", "1000 over the mean static permittivity": {"r²SCAN+rVV10": 15.6, "PBEsol": 15.3, "methods_agree_on_the_sign": "yes"}, "the permittivity between fields of ±1 MV/cm along the most polarisable axis": {"r²SCAN+rVV10": -12.9, "PBEsol": -14.3, "methods_agree_on_the_sign": "yes"}, "the gap, in eV": {"r²SCAN+rVV10": -0.29, "PBEsol": -0.5, "HSE06": -0.32, "dielectric-dependent hybrid": -0.24, "methods_agree_on_the_sign": "yes"}}, "r²SCAN+rVV10_structure": {"cell_A": [[8.143, -0.015, 0.002], [-0.015, 8.145, 0.002], [0.002, 0.002, 8.13]], "fractional_positions": {"Sr": "0.0073 0.9819 0.0019; 0.9866 0.0151 0.5022; 0.0146 0.4915 0.9994; 0.9816 0.5134 0.4990; 0.5184 0.9866 0.0010; 0.4854 0.0085 0.5006; 0.5134 0.4849 0.9978; 0.4927 0.5181 0.4981", "Zr": "0.2500 0.2500 0.2500; 0.2500 0.2500 0.7500; 0.2500 0.7500 0.7500; 0.7500 0.2500 0.2500", "Sn": "0.2500 0.7500 0.2500; 0.7500 0.2500 0.7500; 0.7500 0.7500 0.2500; 0.7500 0.7500 0.7500", "O": "0.2020 0.2205 0.0000; 0.9997 0.2823 0.2915; 0.2179 0.9975 0.2901; 0.2980 0.2795 0.5000; 0.9977 0.2824 0.7089; 0.2189 0.9996 0.7094; 0.2725 0.7951 0.0020; 0.9991 0.7150 0.2154; 0.2821 0.5025 0.2099; 0.2275 0.7049 0.4980; 0.9974 0.7171 0.7813; 0.2811 0.5004 0.7906; 0.7826 0.2866 0.9979; 0.5003 0.2177 0.2085; 0.7828 0.9976 0.2191; 0.7174 0.2134 0.5021; 0.5023 0.2176 0.7911; 0.7859 0.9995 0.7840; 0.7108 0.7242 0.0000; 0.5009 0.7850 0.2846; 0.7172 0.5024 0.2809; 0.7892 0.7758 0.5000; 0.5026 0.7829 0.7187; 0.7141 0.5005 0.7160"}}, "run_times": ["a search with the learned potential PET-MAD, 3 runs (20 to 40 atoms): 63 to 106 s each on 16 vCPUs (AMD EPYC, Intel Xeon).", "PBEsol relaxation in VASP, 2 runs (40 atoms): 233 to 545 s each on 32 vCPUs (AMD EPYC).", "PBEsol forces on displaced atoms in VASP, 8 runs (40 atoms): 1,559 to 2,510 s each on 32 vCPUs (AMD EPYC, Intel Xeon).", "r²SCAN+rVV10 relaxation in VASP (40 atoms): 1,228 s on 32 vCPUs (AMD EPYC).", "PBEsol permittivity and Born charges by perturbation theory in VASP, 2 runs (40 atoms): 2,346 to 3,030 s each on 32 vCPUs (AMD EPYC).", "r²SCAN+rVV10 forces on displaced atoms in VASP, 6 runs (40 atoms): 1,024 to 1,508 s each on 32 vCPUs (AMD EPYC, Intel Xeon).", "r²SCAN+rVV10 relaxation under constant forces in VASP (40 atoms): 1,655 s on 32 vCPUs (Intel Xeon).", "r²SCAN+rVV10 levels on a fine mesh in VASP (40 atoms): 863 s on 32 vCPUs (AMD EPYC).", "PBEsol relaxation under constant forces in VASP (40 atoms): 228 s on 32 vCPUs (Intel Xeon).", "PBEsol levels on a fine mesh in VASP, 2 runs (40 atoms): 683 to 732 s each on 32 vCPUs (AMD EPYC).", "LDA relaxation in VASP (40 atoms): 509 s on 32 vCPUs (AMD EPYC).", "LDA forces on displaced atoms in VASP, 5 runs (40 atoms): 298 to 918 s each on 32 vCPUs (AMD EPYC, Intel Xeon).", "LDA permittivity and Born charges by perturbation theory in VASP (40 atoms): 4,819 s on 32 vCPUs (AMD EPYC).", "LDA relaxation under constant forces in VASP (40 atoms): 447 s on 32 vCPUs (AMD EPYC).", "LDA levels on a fine mesh in VASP (40 atoms): 392 s on 32 vCPUs (Intel Xeon).", "HSE06 single point in VASP, 3 runs (20 to 40 atoms): 479 to 1,695 s each on 32 vCPUs (AMD EPYC, Intel Xeon).", "dielectric-dependent hybrid single point in VASP (40 atoms): 1,022 s on 32 vCPUs (AMD EPYC).", "PBEsol relaxation in VASP, 4 runs (20 atoms): 110 to 254 s each on 16 vCPUs (AMD EPYC, Intel Xeon).", "PBEsol forces on displaced atoms in VASP, 4 runs (20 atoms): 511 to 1,072 s each on 16 vCPUs (AMD EPYC, Intel Xeon).", "r²SCAN+rVV10 relaxation in VASP, 2 runs (20 atoms): 648 to 877 s each on 16 vCPUs (AMD EPYC).", "PBEsol permittivity and Born charges by perturbation theory in VASP, 2 runs (20 atoms): 721 to 2,349 s each on 16 vCPUs (AMD EPYC).", "r²SCAN+rVV10 forces on displaced atoms in VASP, 5 runs (20 atoms): 715 to 982 s each on 16 vCPUs (AMD EPYC, Intel Xeon).", "LDA relaxation in VASP, 2 runs (20 atoms): 261 to 265 s each on 16 vCPUs (AMD EPYC).", "LDA forces on displaced atoms in VASP, 4 runs (20 atoms): 176 to 689 s each on 16 vCPUs (AMD EPYC).", "PBEsol levels on a fine mesh in VASP, 2 runs (20 atoms): 223 to 277 s each on 16 vCPUs (AMD EPYC)."]}